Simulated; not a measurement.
{"formula": "Li3AlN2", "space_group": "Ia-3", "property": "point defect", "of": {"defect": "interstitial Li"}, "method": {"name": "HSE06 supercell at one k-point, with the atoms held where r²SCAN left them after a search in PBEsol, and corrected for its size", "program": "VASP 6.6.1, with our DFT code for the band gap and the permittivities, and pydefect 0.10.1 for the correction"}, "notes": ["Charges from +1 to −1 were calculated, in a supercell of 96 atoms whose images lie 9.4 Å apart. There, at one mean-value k-point, away from Γ, VASP relaxed six defect structures with PBEsol, and then, with r²SCAN, the best at each charge that the defect held. A relaxation stops, often at its first step in the second functional, once it is predicted to gain under 4 meV more in the first or 8 meV in the second, and that gain is counted. One that runs out of steps may have up to 50 meV left. The size correction (after Kumagai and Oba) uses a static permittivity of 9.0.", "Only its likeliest places were calculated, so a lower one may have been missed. Only the nearest neighbours are listed, so longer bonds may be left out.", "The remaining notes are on the crystal's structure and ground state.", "The gap in r²SCAN is typically 20 to 30% too narrow, by our tests."], "caution": "Some of these results are doubtful; see the notes after them.", "structure": {"cell": {"a": 9.425}, "sites": [["Li", "48e", 0.1112, 0.1515, 0.3757], ["Al", "16c", 0.1154, 0.1154, 0.1154], ["N", "8a", 0, 0, 0], ["N", "24d", 0.217, 0, 0.25]], "relaxed_in": "r²SCAN", "starting_structure": "a measured one from the Crystallography Open Database"}, "values": {"host_band_gap_eV": 4.15, "stable_charges": [1, 0], "transition_levels": [{"charges": "+1/0", "above_valence_band_eV": 4.08, "below_conduction_band_eV": 0.07, "kind": "shallow donor"}]}, "ground_state": {"method": "r²SCAN", "program": "our DFT code", "energy_above_hull_meV_per_atom": 0, "magnetic_order": "none"}, "notes_on_the_results": {"notes": ["VASP then ran HSE06 on two of the defect's structures and on the perfect cell, with the atoms held. Those are the states that were stable in r²SCAN or might become so, and the hybrid hasn't tested any other charge. The valence-band top is the perfect cell's highest level, moved by r²SCAN's step from its k-point to the true top, and the gap of 4.1 eV is HSE06's by our DFT code.", "As the Fermi level rises through the gap, the defect's charge goes from +1 to 0. (+1/0) is shallow: no deeper state of its electron was found, and a hydrogen-like model with a calculated band mass of 0.43 free-electron masses binds it by roughly 0.072 eV. No negative state was found to be stable in the gap.", "Counting from the valence-band top, the study from r²SCAN's energies, in the same gap, has (+1/0) shallow, about 0.072 eV from the conduction-band bottom by a hydrogen-like model.", "At a charge of +1, it has 6 Li at 2.14 Å, 2 Al at 2.27 Å and 6 N at 2.31 Å.", "In HSE06 some of the charge is in a band at a charge of 0, so that state is left out.", "These further numbers aren't settled. A state at a charge of 0 isn't counted, since some of the charge is in a band. If it is counted, then by HSE06's own states, at +1 and 0, (+1/0) lies 0.21 eV inside the conduction band. The energy of so spread an electron depends on the cell. At its one k-point, the perfect crystal's lowest empty level lies 0.71 eV above the conduction-band bottom, and the electron gains up to 0.16 eV by exchange with itself.", "A shallow level's depth isn't the hybrid's own, since the model takes its mass and permittivity from the study in r²SCAN. HSE06 often makes so wide a gap too narrow, by a few tenths of an eV or, in the widest, by over 2 eV, so levels may lie further from one edge or both than is given, and one just inside the true gap may be missed."], "on_the_method": {"known_error": "This sort of defect wasn't checked systematically, but donors' levels deeper than 0.1 eV were 0.3 eV from measured ones on average, and anion vacancies' 0.5 eV."}}, "run_times": {"this_property": ["Our DFT code, r²SCAN single point (48 atoms, 3×3×3 k-mesh): 11 s on 4 vCPUs (Intel Xeon Platinum 8488C).", "Our DFT code, HSE06 single point with band energies (48 atoms, 3×3×3 k-mesh, bands at 2 k-points): 88 s on 16 vCPUs (Intel Xeon).", "Our DFT code, r²SCAN single point with band energies (48 atoms, 4×4×4 k-mesh, bands at 4 k-points): 7 s on 16 vCPUs (Intel Xeon).", "Our DFT code, r²SCAN DFPT Γ-point phonons, permittivity and Born charges with their ground state (48 atoms, 3×3×3 k-mesh, further k-points of its own for the field's response): 2.5 min on 4 vCPUs (Intel Xeon 6975P-C).", "pydefect, finite-size charge corrections, 7 runs: 2 s each on 4 vCPUs (AMD EPYC), summing to 14 s.", "Its runs, timed or not, include those on the perfect crystal, and the semilocal search for the defect's structures."]}}